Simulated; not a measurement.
{"material": "Au(111) on Al₂O₃(0001) (corundum structure)", "family": "metal films on oxides and halides", "design": {"metal": "Au(111)", "substrate": "Al2O3(0001)"}, "interface": "Au(111) on Al₂O₃(0001) (corundum structure)", "metal_structure": "fcc", "model": "A clean film on a clean face, at 0 K. It is strained to a common cell with at least six of its atoms to a layer, and never to a smaller one or a multiple of that, even where the two lattices match, so it usually meets the face at many different sites. The work of adhesion is the work to part them, or twice the metal's surface energy if that is less. The contact angle follows from it by the Young–Dupré equation.", "method": "r²SCAN+rVV10 with PAW at 450 eV, in the DFT code. The learned potential PET-MAD searched for the face's reconstruction and the film's placing, and DFT relaxed the lowest that it found, with the ceramic's lower half held and the film's outer layers rigid. There is no dipole correction. Each material's crystal and surface energy, and an insulator's band edges, were calculated once beforehand, and aren't among this design's timed runs.", "check_against_measurements": {"summary": "The work of adhesion was compared with published wetting, mostly read at second hand (Harding 1970, Ogino 1973, Li 1992, Gladkikh 2015, and others). Nearly all is of liquid drops, whose works were divided by 0.78, the median ratio of the liquids' measured tensions to the calculated surface energies. On 46 pairs, changes were 0.73 J/m² off, against 0.84 for predicting none, but changes of substrate alone were no better than predicting none, and Fe, Co and Ni on silica came out about 1 J/m² too low. So the least change is supported only for a change of metal. A single contact angle, fitted to all pairs, does better, at 0.60. Pairs that reacted in the laboratory were left out, though some are allowed here, such as Ti on MgO. The angle was not scored, and the height and the barrier are unchecked. Three pairs that were found later, on Y₂O₃ and BaTiO₃, were missed by 0.4 to 0.6 J/m², and leave those figures nearly as they are. Only 16 of the listed crystals were compared, so the rest are unchecked, as are films of Sb, Bi and compounds.", "properties": {"work of adhesion": {"bar": "missed, with an error in a change of 0.73 J/m² where at most 0.45 was allowed, and 73% of signs right where 80% were needed", "least_change_taken_as_resolved": "0.8 J/m²"}}, "failed": {"a work of adhesion's change between two substrates": "an error in a change of 0.68 J/m², against a bar of 0.45 and 0.60 for predicting no change"}}, "work_of_adhesion_J_per_m2": 0.96, "work_to_part_J_per_m2": 0.96, "work_to_part_before_sides_relax_J_per_m2": 1.16, "work_to_part_by_PET_MAD_J_per_m2": 0.47, "contact_angle_degrees": 103, "metal_surface_energy_J_per_m2": 1.22, "ceramic_surface_energy_mean_of_both_faces_J_per_m2": 2.13, "first_layer_above_highest_ceramic_atom_angstrom": 2.32, "first_layer_to_nearest_ceramic_atom": {"Au–Al": {"least_angstrom": 2.58, "mean_angstrom": 2.89}, "Au–O": {"least_angstrom": 2.71, "mean_angstrom": 2.85}}, "area_angstrom2": 117.3, "film_principal_strains": [0.0646, -0.0537], "angle_as_laid_between_film_shortest_in_plane_bond_and_face_shortest_repeat_degrees": 27.0, "k_mesh": [5, 1, 1], "electron_barrier_with_HSE06_edges_eV": 5.96, "ceramic_HSE06_gap_on_its_mesh_eV": 8.16, "barrier_range_over_the_middle_atoms_eV": 0.35, "barrier_definition": "The bulk's HSE06 conduction edge, lined up on the electrostatic potential at the slab's middle atoms, less the slab's r²SCAN+rVV10 Fermi level. The range is the span of those atoms' line-ups. That span is between single sites of a thin, relaxed slab, and isn't the mean's error. In 101 test designs the innermost atoms alone moved the mean by at most about 0.25 eV.", "bulk_HSE06_and_r2SCAN_edges_seconds_on_16_CPUs": 27, "structure_relaxed_by_PET_MAD": {"cell_angstrom": [[4.752, 0.0, 0.0], [0.0, 24.693, 0.0], [0.0, 0.0, 27.686]], "elements": ["Al", "Al", "Al", "Al", "Al", "Al", "O", "O", "O", "O", "O", "O", "O", "O", "O", "O", "O", "O", "O", "O", "O", "O", "O", "O", "Al", "Al", "Al", "Al", "Al", "Al", "Al", "Al", "Al", "Al", "Al", "Al", "O", "O", "O", "O", "O", "O", "O", "O", "O", "O", "O", "O", "O", "O", "O", "O", "O", "O", "Al", "Al", "Al", "Al", "Al", "Al", "Al", "Al", "Al", "Al", "Al", "Al", "O", "O", "O", "O", "O", "O", "O", "O", "O", "O", "O", "O", "O", "O", "O", "O", "O", "O", "Al", "Al", "Al", "Al", "Al", "Al", "Al", "Al", "Al", "Al", "Al", "Al", "O", "O", "O", "O", "O", "O", "O", "O", "O", "O", "O", "O", "O", "O", "O", "O", "O", "O", "Al", "Al", "Al", "Al", "Al", "Al", "Au", "Au", "Au", "Au", "Au", "Au", "Au", "Au", "Au", "Au", "Au", "Au", "Au", "Au", "Au", "Au", "Au", "Au", "Au", "Au", "Au", "Au", "Au", "Au", "Au", "Au", "Au", "Au", "Au", "Au", "Au", "Au", "Au", "Au", "Au", "Au", "Au", "Au", "Au", "Au", "Au", "Au", "Au", "Au", "Au", "Au", "Au", "Au", "Au", "Au", "Au", "Au", "Au", "Au", "Au", "Au", "Au", "Au", "Au", "Au", "Au", "Au", "Au", "Au"], "positions_angstrom": [[4.75, 2.741, 5.5], [2.374, 6.857, 5.5], [4.75, 10.972, 5.5], [2.374, 15.088, 5.5], [4.75, 19.203, 5.5], [2.374, 23.319, 5.5], [3.876, 1.307, 5.658], [1.5, 5.422, 5.658], [3.876, 9.538, 5.658], [1.5, 13.653, 5.658], [3.876, 17.768, 5.658], [1.5, 21.884, 5.658], [1.678, 2.702, 5.659], [4.054, 6.817, 5.659], [1.678, 10.933, 5.659], [4.054, 15.048, 5.659], [1.678, 19.164, 5.659], [4.054, 23.279, 5.659], [1.569, 0.101, 5.658], [3.945, 4.216, 5.658], [1.569, 8.332, 5.658], [3.945, 12.447, 5.658], [1.569, 16.563, 5.658], [3.945, 20.678, 5.658], [4.75, 24.691, 6.536], [2.374, 4.114, 6.536], [4.75, 8.229, 6.536], [2.374, 12.344, 6.536], [4.75, 16.46, 6.536], [2.374, 20.575, 6.536], [2.375, 1.37, 6.803], [4.751, 5.486, 6.803], [2.375, 9.601, 6.803], [4.751, 13.716, 6.803], [2.375, 17.832, 6.803], [4.751, 21.947, 6.803], [3.273, 24.688, 7.804], [0.897, 4.111, 7.804], [3.273, 8.226, 7.804], [0.897, 12.342, 7.804], [3.273, 16.457, 7.804], [0.897, 20.573, 7.804], [3.118, 2.836, 7.804], [0.742, 6.952, 7.804], [3.118, 11.067, 7.804], [0.742, 15.183, 7.804], [3.118, 19.298, 7.804], [0.742, 23.414, 7.804], [0.735, 1.281, 7.804], [3.111, 5.396, 7.804], [0.735, 9.512, 7.804], [3.111, 13.627, 7.804], [0.735, 17.742, 7.804], [3.111, 21.858, 7.804], [0.0, 2.744, 8.661], [2.376, 6.859, 8.661], [0.0, 10.974, 8.661], [2.376, 15.09, 8.661], [0.0, 19.205, 8.661], [2.376, 23.321, 8.661], [-0.0, -0.001, 9.156], [2.375, 4.113, 9.158], [-0.002, 8.228, 9.161], [2.375, 12.347, 9.161], [0.0, 16.464, 9.16], [2.376, 20.579, 9.158], [1.474, 2.739, 9.979], [3.849, 6.855, 9.986], [1.47, 10.969, 9.989], [3.845, 15.081, 9.988], [1.471, 19.195, 9.981], [3.849, 23.313, 9.976], [4.021, 4.023, 9.982], [1.643, 8.138, 9.991], [4.02, 12.254, 9.993], [1.647, 16.369, 9.987], [4.024, 20.482, 9.978], [1.647, 24.599, 9.976], [4.009, 1.473, 9.976], [1.63, 5.591, 9.983], [4.005, 9.706, 9.988], [1.633, 13.816, 9.989], [4.011, 17.928, 9.985], [1.634, 22.046, 9.978], [2.378, 1.368, 10.98], [4.751, 5.48, 10.986], [2.373, 9.599, 10.986], [4.749, 13.722, 10.985], [2.376, 17.842, 10.985], [4.754, 21.953, 10.981], [4.753, 2.738, 11.25], [2.374, 6.854, 11.256], [4.748, 10.974, 11.259], [2.374, 15.095, 11.258], [4.752, 19.212, 11.254], [2.379, 23.322, 11.248], [0.87, 1.421, 12.117], [3.244, 5.532, 12.119], [0.861, 9.647, 12.131], [3.232, 13.768, 12.154], [0.861, 17.891, 12.151], [3.244, 22.004, 12.129], [3.094, 0.038, 12.128], [0.717, 4.148, 12.133], [3.091, 8.266, 12.142], [0.71, 12.385, 12.145], [3.088, 16.505, 12.146], [0.714, 20.621, 12.135], [3.178, 2.646, 12.139], [0.799, 6.767, 12.158], [3.168, 10.891, 12.149], [0.79, 15.007, 12.124], [3.17, 19.118, 12.116], [0.8, 23.228, 12.121], [4.76, 24.691, 12.54], [2.381, 4.109, 12.55], [4.751, 8.228, 12.586], [2.369, 12.348, 12.595], [4.753, 16.467, 12.574], [2.381, 20.581, 12.546], [7.867, 1.614, 14.997], [5.476, 0.072, 15.069], [7.86, 4.689, 15.039], [5.495, 3.168, 15.027], [7.899, 7.806, 14.995], [5.508, 6.252, 14.965], [7.89, 10.893, 14.968], [5.507, 9.316, 14.992], [7.896, 13.957, 14.977], [5.536, 12.425, 14.979], [7.891, 17.047, 14.973], [5.5, 15.529, 15.002], [7.857, 20.147, 15.051], [5.508, 18.59, 15.003], [7.867, 23.223, 15.038], [5.491, 21.67, 15.01], [4.763, 1.637, 17.439], [7.147, 0.081, 17.439], [4.773, 4.738, 17.426], [7.143, 3.166, 17.439], [4.772, 7.8, 17.414], [7.144, 6.275, 17.414], [4.774, 10.878, 17.405], [7.15, 9.351, 17.416], [4.774, 13.946, 17.414], [7.151, 12.413, 17.403], [4.767, 17.027, 17.42], [7.15, 15.479, 17.412], [4.772, 20.105, 17.433], [7.145, 18.552, 17.426], [4.766, 23.202, 17.445], [7.14, 21.67, 17.444], [6.411, 1.608, 19.818], [4.035, 0.065, 19.818], [6.411, 4.695, 19.818], [4.035, 3.152, 19.818], [6.411, 7.782, 19.818], [4.035, 6.238, 19.818], [6.411, 10.868, 19.818], [4.035, 9.325, 19.818], [6.411, 13.955, 19.818], [4.035, 12.411, 19.818], [6.411, 17.041, 19.818], [4.035, 15.498, 19.818], [6.411, 20.128, 19.818], [4.035, 18.585, 19.818], [6.411, 23.214, 19.818], [4.035, 21.671, 19.818], [7.995, 1.608, 22.186], [5.619, 0.065, 22.186], [7.995, 4.695, 22.186], [5.619, 3.152, 22.186], [7.995, 7.782, 22.186], [5.619, 6.238, 22.186], [7.995, 10.868, 22.186], [5.619, 9.325, 22.186], [7.995, 13.955, 22.186], [5.619, 12.412, 22.186], [7.995, 17.041, 22.186], [5.619, 15.498, 22.186], [7.995, 20.128, 22.186], [5.619, 18.585, 22.186], [7.995, 23.214, 22.186], [5.619, 21.671, 22.186]]}, "structure_relaxed_by_DFT": {"cell_angstrom": [[4.752, 0.0, 0.0], [0.0, 24.693, 0.0], [0.0, 0.0, 27.686]], "elements": ["Al", "Al", "Al", "Al", "Al", "Al", "O", "O", "O", "O", "O", "O", "O", "O", "O", "O", "O", "O", "O", "O", "O", "O", "O", "O", "Al", "Al", "Al", "Al", "Al", "Al", "Al", "Al", "Al", "Al", "Al", "Al", "O", "O", "O", "O", "O", "O", "O", "O", "O", "O", "O", "O", "O", "O", "O", "O", "O", "O", "Al", "Al", "Al", "Al", "Al", "Al", "Al", "Al", "Al", "Al", "Al", "Al", "O", "O", "O", "O", "O", "O", "O", "O", "O", "O", "O", "O", "O", "O", "O", "O", "O", "O", "Al", "Al", "Al", "Al", "Al", "Al", "Al", "Al", "Al", "Al", "Al", "Al", "O", "O", "O", "O", "O", "O", "O", "O", "O", "O", "O", "O", "O", "O", "O", "O", "O", "O", "Al", "Al", "Al", "Al", "Al", "Al", "Au", "Au", "Au", "Au", "Au", "Au", "Au", "Au", "Au", "Au", "Au", "Au", "Au", "Au", "Au", "Au", "Au", "Au", "Au", "Au", "Au", "Au", "Au", "Au", "Au", "Au", "Au", "Au", "Au", "Au", "Au", "Au", "Au", "Au", "Au", "Au", "Au", "Au", "Au", "Au", "Au", "Au", "Au", "Au", "Au", "Au", "Au", "Au", "Au", "Au", "Au", "Au", "Au", "Au", "Au", "Au", "Au", "Au", "Au", "Au", "Au", "Au", "Au", "Au"], "positions_angstrom": [[4.75, 2.741, 5.5], [2.374, 6.857, 5.5], [4.75, 10.972, 5.5], [2.374, 15.088, 5.5], [4.75, 19.203, 5.5], [2.374, 23.319, 5.5], [3.876, 1.307, 5.658], [1.5, 5.422, 5.658], [3.876, 9.538, 5.658], [1.5, 13.653, 5.658], [3.876, 17.768, 5.658], [1.5, 21.884, 5.658], [1.678, 2.702, 5.659], [4.054, 6.817, 5.659], [1.678, 10.933, 5.659], [4.054, 15.048, 5.659], [1.678, 19.164, 5.659], [4.054, 23.279, 5.659], [1.569, 0.101, 5.658], [3.945, 4.216, 5.658], [1.569, 8.332, 5.658], [3.945, 12.447, 5.658], [1.569, 16.563, 5.658], [3.945, 20.678, 5.658], [4.75, 24.691, 6.536], [2.374, 4.114, 6.536], [4.75, 8.229, 6.536], [2.374, 12.344, 6.536], [4.75, 16.46, 6.536], [2.374, 20.575, 6.536], [2.375, 1.37, 6.803], [4.751, 5.486, 6.803], [2.375, 9.601, 6.803], [4.751, 13.716, 6.803], [2.375, 17.832, 6.803], [4.751, 21.947, 6.803], [3.273, 24.688, 7.804], [0.897, 4.111, 7.804], [3.273, 8.226, 7.804], [0.897, 12.342, 7.804], [3.273, 16.457, 7.804], [0.897, 20.573, 7.804], [3.118, 2.836, 7.804], [0.742, 6.952, 7.804], [3.118, 11.067, 7.804], [0.742, 15.183, 7.804], [3.118, 19.298, 7.804], [0.742, 23.414, 7.804], [0.735, 1.281, 7.804], [3.111, 5.396, 7.804], [0.735, 9.512, 7.804], [3.111, 13.627, 7.804], [0.735, 17.742, 7.804], [3.111, 21.858, 7.804], [0.0, 2.744, 8.661], [2.376, 6.859, 8.661], [0.0, 10.974, 8.661], [2.376, 15.09, 8.661], [0.0, 19.205, 8.661], [2.376, 23.321, 8.661], [0.0, -0.001, 9.126], [2.374, 4.111, 9.129], [-0.003, 8.227, 9.132], [2.373, 12.347, 9.132], [-0.001, 16.465, 9.131], [2.377, 20.58, 9.128], [1.476, 2.74, 9.983], [3.849, 6.856, 9.99], [1.469, 10.971, 9.993], [3.843, 15.086, 9.992], [1.47, 19.201, 9.986], [3.85, 23.317, 9.979], [4.016, 4.016, 9.987], [1.636, 8.133, 9.996], [4.013, 12.254, 9.997], [1.64, 16.373, 9.992], [4.02, 20.485, 9.982], [1.644, 24.597, 9.979], [4.011, 1.469, 9.98], [1.63, 5.586, 9.987], [4.004, 9.701, 9.992], [1.633, 13.815, 9.993], [4.014, 17.928, 9.99], [1.639, 22.044, 9.982], [2.377, 1.364, 10.962], [4.747, 5.472, 10.967], [2.368, 9.595, 10.97], [4.747, 13.724, 10.969], [2.375, 17.848, 10.966], [4.754, 21.957, 10.962], [4.754, 2.731, 11.239], [2.373, 6.845, 11.243], [4.744, 10.972, 11.244], [2.368, 15.099, 11.244], [4.749, 19.218, 11.241], [2.378, 23.322, 11.237], [0.874, 1.418, 12.11], [3.241, 5.523, 12.109], [0.856, 9.644, 12.124], [3.23, 13.775, 12.146], [0.86, 17.904, 12.154], [3.248, 22.013, 12.131], [3.093, 0.036, 12.124], [0.712, 4.14, 12.129], [3.081, 8.259, 12.134], [0.702, 12.385, 12.135], [3.079, 16.51, 12.137], [0.711, 20.625, 12.13], [3.183, 2.633, 12.142], [0.8, 6.754, 12.156], [3.166, 10.885, 12.14], [0.787, 15.01, 12.119], [3.17, 19.123, 12.107], [0.804, 23.223, 12.115], [4.761, 24.687, 12.514], [2.38, 4.098, 12.528], [4.746, 8.22, 12.552], [2.366, 12.348, 12.561], [4.747, 16.474, 12.544], [2.381, 20.588, 12.522], [7.848, 1.632, 14.818], [5.447, 0.072, 14.996], [7.844, 4.712, 14.964], [5.482, 3.18, 14.866], [7.882, 7.811, 14.865], [5.492, 6.268, 14.822], [7.878, 10.879, 14.862], [5.495, 9.331, 14.906], [7.878, 13.938, 14.856], [5.513, 12.41, 14.861], [7.874, 17.015, 14.847], [5.488, 15.49, 14.924], [7.835, 20.119, 14.979], [5.488, 18.554, 14.84], [7.847, 23.206, 14.862], [5.474, 21.659, 14.833], [4.764, 1.649, 17.257], [7.169, 0.079, 17.247], [4.787, 4.73, 17.251], [7.144, 3.149, 17.254], [4.771, 7.789, 17.239], [7.144, 6.279, 17.251], [4.772, 10.881, 17.248], [7.153, 9.344, 17.253], [4.772, 13.939, 17.253], [7.146, 12.413, 17.233], [4.767, 17.04, 17.243], [7.157, 15.481, 17.248], [4.79, 20.108, 17.246], [7.146, 18.546, 17.255], [4.769, 23.186, 17.26], [7.14, 21.685, 17.257], [6.416, 1.612, 19.583], [4.04, 0.069, 19.583], [6.416, 4.699, 19.583], [4.04, 3.156, 19.583], [6.416, 7.786, 19.583], [4.04, 6.242, 19.583], [6.416, 10.872, 19.583], [4.04, 9.329, 19.583], [6.416, 13.959, 19.583], [4.04, 12.416, 19.583], [6.416, 17.045, 19.583], [4.04, 15.502, 19.583], [6.416, 20.132, 19.583], [4.04, 18.589, 19.583], [6.416, 23.219, 19.583], [4.04, 21.675, 19.583], [8.0, 1.612, 21.95], [5.624, 0.069, 21.95], [8.0, 4.699, 21.95], [5.624, 3.156, 21.95], [8.0, 7.786, 21.95], [5.624, 6.242, 21.95], [8.0, 10.872, 21.95], [5.624, 9.329, 21.95], [8.0, 13.959, 21.95], [5.624, 12.416, 21.95], [8.0, 17.045, 21.95], [5.624, 15.502, 21.95], [8.0, 20.132, 21.95], [5.624, 18.589, 21.95], [8.0, 23.219, 21.95], [5.624, 21.675, 21.95]]}, "notes_on_the_results": {"warnings": ["The ceramic's highest atom, from which the height is taken, is one Al that stands 0.28 Å higher than the top of the bare face. It needn't have risen alone."]}, "run_times": ["search of a film's placings with PET-MAD (184 atoms): 93 s on 16 vCPUs (Intel Xeon).", "r²SCAN+rVV10 relaxation of a slab, 5 runs (64 to 184 atoms): 56 to 316 s each on 16 vCPUs (AMD EPYC, Intel Xeon).", "r²SCAN+rVV10 levels of a slab (184 atoms): 190 s on 16 vCPUs (Intel Xeon)."]}